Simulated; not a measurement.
{"formula": "PbReO4Cl", "space_group": "Pmn2_1", "property": "band gap under pressure", "method": {"name": "r²SCAN, from cells of slightly less and more volume with the shape and atoms relaxed, at 0 K", "program": "dft", "known_error": "In our tests of r²SCAN on nine mostly stiff crystals without moments, the gap's dE/d ln V was on average 1.0 eV from the measured one and its dE/dP 7 meV per GPa, though a soft crystal's error per GPa can be many times that."}, "notes": ["The slopes leave out spin–orbit coupling, which can change them.", "The remaining notes are on the crystal's structure and ground state.", "The gap in r²SCAN is typically 20 to 30% too narrow, by our tests.", "With spin–orbit coupling a gap in r²SCAN is usually too narrow, so it needn't be nearer the real one than the gap without."], "structure": {"cell": {"a": 5.719, "b": 9.446, "c": 4.515}, "sites": [["Pb", "2a", 0, 0.1774, 0], ["Re", "2a", 0, 0.6301, 0.0079], ["O", "2a", 0, 0.4559, 0.8926], ["O", "2a", 0, 0.6291, 0.3869], ["O", "4b", 0.2483, 0.2807, 0.3982], ["Cl", "2a", 0, 0.9632, 0.4337]], "relaxed_in": "r²SCAN", "starting_structure": "a measured one from the Crystallography Open Database"}, "values": {"gap_slope_with_pressure_meV_per_GPa": -48.4, "gap_slope_with_log_volume_eV": 1.11, "least_direct_gap_slope_with_log_volume_eV": 3.16, "hydrostatic_bulk_modulus_GPa": 22.9}, "ground_state": {"method": "r²SCAN", "program": "dft", "energy_above_hull_meV_per_atom": 0, "band_gap_eV": 3.78, "band_gap_with_spin_orbit_eV": 3.48, "magnetic_order": "none"}, "notes_on_the_results": {"notes": ["With 2% less and more volume (steps of 0.02 in ln V), and the shape and atoms relaxed, the pressure changes by +0.51 and −0.41 GPa, which is a bulk modulus of 22.9 GPa. Each 1% of volume changes a by 0.21%, b by 0.13% and c by 0.66%.", "The r²SCAN gap changes by −25 meV when squeezed and by +20 meV when stretched, so dE/d ln V is 1.11 eV and dE/dP is −48.4 meV per GPa.", "The least direct gap changes by −67 meV when squeezed and by +59 meV when stretched, so its dE/d ln V is 3.16 eV and its dE/dP is −138.2 meV per GPa."]}, "run_times": {"this_property": ["r²SCAN relaxation in a fixed cell, 6 runs (14 atoms, 150 k-points): from 19 s (1 step) to 92 s (7 steps) on 16 vCPUs, summing to 6.0 min.", "r²SCAN single point with band energies, 3 runs (14 atoms, bands at 82 k-points): from 18 s (36 k-points) to 21 s (40 k-points) on 16 vCPUs (AMD EPYC), summing to 58 s.", "Together these used 1.8 vCPU-hours."]}}